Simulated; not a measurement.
{"formula": "Cu2HfTe3", "space_group": "C2/m", "property": "point defect", "of": {"defect": "Te vacancy", "site": ["Te", "4i", 0.4152, 0, 0.6389]}, "method": {"name": "HSE06 supercell at one k-point, with the atoms held where r²SCAN left them after a search in PBEsol, and corrected for its size", "program": "VASP 6.6.1, with our DFT code for the band gap and the permittivities, our DFT code for the step to the valence-band top, and pydefect 0.10.1 for the correction", "known_error": "Seven anion vacancies' levels were 0.5 eV from measured ones on average. Any check of this hybrid's levels against measurement, here or in the notes, used r²SCAN's step from the supercell's highest filled level to the valence-band top. None was repeated with the hybrid's own step, which is used here. That step is calculated in our DFT code, and is taken to be the same in VASP."}, "notes": ["Charges from +2 to −2 were calculated, in a supercell of 48 atoms whose images lie 11.0 Å apart. There, at one mean-value k-point, away from Γ, VASP relaxed 13 defect structures with PBEsol, and then, with r²SCAN, the best at each charge that the defect held. A relaxation stops, often at its first step in the second functional, once it is predicted to gain under 4 meV more in the first or 8 meV in the second, and that gain is counted. One that runs out of steps may have up to 50 meV left. The size correction (after Kumagai and Oba) uses a static permittivity of 11 to 22 by axis, from our DFT code's perturbation theory with r²SCAN. That functional gives this crystal a direct gap of only 0.42 eV, so the permittivity is a rough one, from a coarse k-mesh that avoids the points of high symmetry. Of three sites it is on the one that is lowest at a charge of +2, by 0.63 and 0.98 eV in PBEsol. Its other charges were started only there, and on another site its levels may differ.", "Only the nearest neighbours are listed, so longer bonds may be left out.", "The remaining notes are on the crystal's structure and ground state.", "The ground state's two gaps alone don't show whether spin–orbit coupling has inverted the bands.", "r²SCAN puts Cu's and Ag's filled d levels too high, so such a compound's gap is typically 0.6 to 1.1 eV too narrow, and can close."], "caution": "Some of these results are doubtful; see the notes after them.", "values": {"host_band_gap_eV": 0.55, "stable_charges": [2, 0], "further_charges_may_be_stable": true, "transition_levels": [{"charges": "+2/0", "above_valence_band_eV": 0.23, "below_conduction_band_eV": 0.32}]}, "structure": {"cell": {"a": 20.421, "b": 4.079, "c": 7.314, "beta": 98.89}, "sites": [["Cu", "4i", 0.0487, 0, 0.1492], ["Cu", "4i", 0.2859, 0, 0.5752], ["Hf", "4i", 0.3535, 0, 0.9469], ["Te", "4i", 0.0807, 0, 0.8226], ["Te", "4i", 0.2496, 0, 0.2176], ["Te", "4i", 0.4152, 0, 0.6389]], "relaxed_in": "r²SCAN", "starting_structure": "a measured one from the Crystallography Open Database"}, "ground_state": {"method": "r²SCAN", "program": "our DFT code", "energy_above_hull_meV_per_atom": 0, "magnetic_order": "none"}, "notes_on_the_results": {"notes": ["VASP then ran HSE06 on four of the defect's structures and on the perfect cell, with the atoms held. Those are the states that were stable in r²SCAN or might become so, and the hybrid hasn't tested any other charge. The valence-band top is the perfect cell's highest level, moved by HSE06's own step from its k-point to the true top, and the gap of 0.5 eV is HSE06's by our DFT code. These values leave out spin–orbit coupling, which narrows the ground state's gap by 0.10 eV. The step from the perfect cell's highest filled level to the valence-band top is 0.43 eV, by two HSE06 runs in our DFT code on r²SCAN's structures: the perfect supercell at its one k-point, and the crystal's own cell on a k-mesh. Having only one k-point shifts that level, usually downwards through the exact exchange, and counting the step from it cancels that error.", "As the Fermi level rises through the gap, the defect's charge goes from +2 to 0. (+2/0) lies 0.23 eV above the valence-band top and 0.32 eV below the conduction-band bottom. It takes more than one electron at once, but there the charge +1 lies 0.08 eV higher, so near that a negative U isn't shown. No negative state was found to be stable in the gap (though the crossing (0/−1) lies only 0.39 eV inside the conduction band).", "Counting from the valence-band top, the study from r²SCAN's energies, in the same gap, has (+2/0) at 0.28 eV.", "At a charge of +2, its 3 nearest Cu (at first 2.60 Å away) move about 0.55 Å outwards, and its nearest Hf (at first 2.74 Å away) moves about 0.5 Å outwards. At a charge of 0, one Cu atom nearby moves 1.2 Å towards the site, and then has 2 Cu at 2.50 to 2.82 Å, 2 Hf at 2.64 to 3.19 Å and 2 Te at 2.74 Å, while 2 other Cu atoms move 0.7 to 1.1 Å towards the site.", "That near the valence-band top, and at so high a charge, (+2/0) may not lie in the gap at all, given the error of the correction for the cell's size."]}, "run_times": {"this_property": ["Our DFT code, r²SCAN single point (12 atoms, 36 k-points): 8 s on 4 vCPUs (AMD EPYC 9R45).", "Our DFT code, HSE06 single point with band energies, 3 runs (12 atoms, 64 k-points): from 3.5 min (bands at 3 k-points) to 6.2 min (bands at 10 k-points) on 16 vCPUs (AMD EPYC), summing to 15 min.", "Our DFT code, HSE06 single point (12 atoms, 64 k-points): 3.0 min on 16 vCPUs (AMD EPYC).", "Our DFT code, r²SCAN single point with band energies (12 atoms, 80 k-points, bands at 4 k-points): 13 s on 4 vCPUs (Intel Xeon 6975P-C).", "Our DFT code, r²SCAN DFPT permittivity and Born charges with their ground state (12 atoms, 36 k-points): 3.2 min on 16 vCPUs (AMD EPYC).", "Our DFT code, r²SCAN DFPT Γ-point phonons with their ground state (12 atoms, 36 k-points): 29 min on 16 vCPUs (Intel Xeon).", "pydefect, finite-size charge corrections, 17 runs: 2 to 3 s each on 4 vCPUs, summing to 37 s.", "Our DFT code, HSE06 single point of the perfect supercell for the step to the valence-band top (48 atoms, 1 k-point): 17 s on 16 vCPUs (Intel Xeon).", "Our DFT code, HSE06 single point with band edges for the step to the valence-band top (12 atoms, 84 k-points): 33 s on 16 vCPUs (Intel Xeon).", "Its runs, timed or not, include those on the perfect crystal, and the semilocal search for the defect's structures."]}}